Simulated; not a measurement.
{"formula": "Y2SnAt2", "space_group": "R-3m", "property": "effective masses", "method": {"name": "r²SCAN+rVV10 without spin–orbit coupling or phonons, as the bare bands' conductivity masses, averaged over each edge's carriers at 300 K", "program": "The DFT code and BoltzTraP2 26.3.1", "known_error": "In our tests on two lead chalcogenides, of whose gaps spin–orbit coupling takes much, masses without it were about four times the measured ones or more."}, "notes": ["A carrier's mass is the harmonic mean over directions.", "The distance to the next band is the least at one k-point, among the states within 0.1 eV of the edge.", "Spin–orbit coupling splits a degenerate valence top, and can make the holes' density-of-states mass lighter.", "Coordinates of k are in the reciprocal axes of the conventional cell.", "The remaining notes are on the crystal's structure and ground state.", "Nearly all the compounds of At from which the hull is built are copies of like elements' compounds, so a missing competing phase is likelier than usual.", "Spin–orbit coupling, left out unless a result names it, is strong in At. In our r²SCAN tests it raised four astatides' formation energies by 0.2 eV per At atom, lowered KAtF₄'s by as much, and narrowed the astatides' gaps by up to 0.9 eV.", "With spin–orbit coupling a gap in r²SCAN+rVV10 is usually too narrow, so it needn't be nearer the real one than the gap without."], "caution": "Some of these results are doubtful; see the notes after them.", "values": {"electron_mass_mₑ": 0.37, "electron_masses_by_direction_mₑ": {"in the ab plane": 0.25, "along c": 24}, "electron_density_of_states_mass_mₑ": 2.1, "effective_density_of_conduction_states_at_300_K_per_cm3": 7.8e+19, "conduction_bottom_at": "zone-boundary point k = (0.5, 0, 0.5)", "distance_to_the_next_conduction_band_eV": 1.86, "hole_mass_mₑ": 0.69, "hole_masses_by_direction_mₑ": {"in the ab plane": 0.48, "along c": 5.5}, "hole_density_of_states_mass_mₑ": 1.5, "effective_density_of_valence_states_at_300_K_per_cm3": 4.5e+19, "valence_top_at": "Γ", "distance_to_the_next_valence_band_eV": 0.0}, "structure": {"cell": {"a": 4.405, "c": 32.589}, "sites": [["Y", "6c", 0, 0, 0.3844], ["Sn", "3a", 0, 0, 0], ["At", "6c", 0, 0, 0.2196]], "relaxed_in": "r²SCAN+rVV10", "starting_structure": "a guess, made by putting other elements into another crystal's structure, with its cell estimated from like compounds, by learned potentials and a fit to DFT's volumes"}, "ground_state": {"method": "r²SCAN+rVV10", "program": "dft", "energy_above_hull_meV_per_atom": 0, "magnetic_order": "none"}, "notes_on_the_results": {"notes": ["Spin–orbit coupling, which is left out, takes much of HSE06's gap, so the real masses may be far from these, and even several times lighter.", "Two bands meet at the valence top, to within 5 meV.", "With spin–orbit coupling HSE06 leaves little or no gap, so the real crystal may be a semimetal without these band edges.", "The remaining notes are on the crystal's structure and ground state.", "In r²SCAN+rVV10, a gap as narrow as this crystal's is often half the real one, or less.", "Spin–orbit coupling takes the ground state's density of states at the Fermi level from 0.00 to 0.09 per eV per atom."]}, "run_times": {"this_property": ["r²SCAN+rVV10 single point with band energies (5 atoms, 121 k-points, bands at 48 k-points): 30 s on 4 vCPUs (Intel Xeon).", "r²SCAN+rVV10 single point with band energies, 5 runs (5 atoms, 121 k-points): from 15 s (bands at 256 k-points) to 21 s (bands at 200 k-points) on 16 vCPUs (Intel Xeon), summing to 91 s.", "BoltzTraP2, band interpolation and Boltzmann transport (5 atoms, 3 bands, 725 irreducible k-points): 35 s on 4 vCPUs (AMD EPYC).", "Together these used 29 vCPU-minutes."]}}